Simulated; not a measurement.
{"formula": "CaB4S7", "space_group": "Pmn2_1", "property": "point defect", "of": {"defect": "interstitial S"}, "method": {"name": "HSE06 supercell at one k-point, with the atoms held where r²SCAN left them after a search in PBEsol, and corrected for its size", "program": "VASP 6.6.1, with our DFT code for the band gap and the permittivities, and pydefect 0.10.1 for the correction"}, "notes": ["Charges from +2 to −2 were calculated, in a supercell of 96 atoms whose images lie 10.9 Å apart. There, at one mean-value k-point, away from Γ, VASP relaxed 16 defect structures with PBEsol, and then, with r²SCAN, the best at each charge that the defect held. A relaxation stops, often at its first step in the second functional, once it is predicted to gain under 4 meV more in the first or 8 meV in the second, and that gain is counted. One that runs out of steps may have up to 50 meV left. The size correction (after Kumagai and Oba) uses a static permittivity of 11.1 to 17.9 by axis.", "VASP then ran HSE06 on six of the defect's structures and on the perfect cell, with the atoms held. Those are the states that were stable in r²SCAN or might become so, and the hybrid hasn't tested any other charge. The valence-band top is the perfect cell's highest level, moved by r²SCAN's step from its k-point to the true top, and the gap of 3.8 eV is HSE06's by our DFT code.", "Each charge's spin was chosen at a k-point that splits degenerate levels, and in PBEsol unless another came close there, so a higher one may be the true one. Only its likeliest places were calculated, so a lower one may have been missed. Only the nearest neighbours are listed, so longer bonds may be left out.", "The remaining notes are on the crystal's structure and ground state.", "The gap in r²SCAN is typically 20 to 30% too narrow, by our tests."], "caution": "Some of these results are doubtful; see the notes after them.", "values": {"host_band_gap_eV": 3.77, "stable_charges": [2, 1, 0, -2], "transition_levels": [{"charges": "+2/+1", "above_valence_band_eV": 0.62, "below_conduction_band_eV": 3.16}, {"charges": "+1/0", "above_valence_band_eV": 1.04, "below_conduction_band_eV": 2.73}, {"charges": "0/-2", "above_valence_band_eV": 3.7, "below_conduction_band_eV": 0.07}]}, "structure": {"cell": {"a": 13.165, "b": 5.469, "c": 5.27}, "sites": [["Ca", "2a", 0, 0.1569, 0], ["B", "4b", 0.1228, 0.6694, 0.3721], ["B", "4b", 0.2475, 0.1744, 0.389], ["S", "2a", 0, 0.8238, 0.4878], ["S", "4b", 0.1232, 0.3328, 0.4668], ["S", "4b", 0.1255, 0.7124, 1.0106], ["S", "4b", 0.2402, 0.8385, 0.5111]], "relaxed_in": "r²SCAN", "starting_structure": "a calculated one from the Alexandria database"}, "ground_state": {"method": "r²SCAN", "program": "our DFT code", "energy_above_hull_meV_per_atom": 43, "magnetic_order": "none"}, "notes_on_the_results": {"notes": ["As the Fermi level rises through the gap, the defect's charge goes from +2 to +1, then 0, then −2. (+2/+1) lies 0.62 eV above the valence-band top and 3.16 eV below the conduction-band bottom. (+1/0) lies 1.04 eV above the valence-band top and 2.73 eV below the conduction-band bottom. (0/−2) lies 3.70 eV above the valence-band top and 0.07 eV below the conduction-band bottom. It takes more than one electron at once (negative U), and there the charge −1 lies 0.23 eV higher.", "Counting from the valence-band top, the study from r²SCAN's energies, in the same gap, has (+2/+1) at 0.67 eV; (+1/0) at 1.18 eV; (0/−2) at 3.60 eV.", "At a charge of −2, it has 1 Ca at 2.32 Å and 4 S at 2.68 to 2.77 Å, and one Ca atom has moved 1.0 Å away from it. At a charge of 0, it has 1 S at 1.96 Å. At a charge of +1, with one unpaired electron and 76% of the atoms' spin on two S, it has 1 S at 2.00 Å. At a charge of +2, it has 3 S at 2.20 to 2.38 Å.", "That near the conduction-band bottom, and at so high a charge, (0/−2) may not lie in the gap at all, given the error of the correction for the cell's size.", "HSE06 often makes so wide a gap too narrow, by a few tenths of an eV or, in the widest, by over 2 eV, so levels may lie further from one edge or both than is given, and one just inside the true gap may be missed."], "on_the_method": {"known_error": "This sort of defect wasn't checked systematically, but donors' levels deeper than 0.1 eV were 0.3 eV from measured ones on average, and anion vacancies' 0.5 eV."}}, "run_times": {"this_property": ["Our DFT code, r²SCAN single point (24 atoms, 36 k-points): 22 s on 4 vCPUs (Intel Xeon).", "Our DFT code, HSE06 single point with band energies (24 atoms, 18 k-points, bands at 6 k-points): 99 s on 16 vCPUs (AMD EPYC).", "Our DFT code, r²SCAN single point with band energies (24 atoms, 64 k-points, bands at 4 k-points): 52 s on 4 vCPUs (Intel Xeon).", "Our DFT code, r²SCAN DFPT Γ-point phonons, permittivity and Born charges with their ground state (24 atoms, 36 k-points, further k-points of its own for the field's response): 71 s on 16 vCPUs (AMD EPYC).", "Our DFT code, r²SCAN DFPT Γ-point phonons with their ground state (24 atoms, 100 k-points): 90 s on 16 vCPUs (AMD EPYC).", "pydefect, finite-size charge corrections, 29 runs: 2 to 11 s each on 4 vCPUs (AMD EPYC), summing to 2.2 min.", "Its runs, timed or not, include those on the perfect crystal, and the semilocal search for the defect's structures."]}}